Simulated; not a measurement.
{"material": "amorphous Al₀.₉Ca₀.₁O₁.₄₅ on 4H-SiC", "family": "amorphous insulators on GaN and silicon carbide", "design": {"channel": "4H-SiC", "host": "Al", "guest": "Ca", "share": 0.1, "nitrogen": 0}, "what": "one periodic stack of amorphous Al₀.₉Ca₀.₁O₁.₄₅ and 4H-SiC(0001), with two interfaces", "formula": "Al42Ca5C120H24O80Si120", "method": "Quenched from the melt with the learned potential PET-MAD, and partly relaxed in r²SCAN with the channel's inner planes held. The barriers use this stack's line-up, HSE06 edges for the channel, and dielectric-dependent PBE0 edges for the vibrating glass. The channel is two mirrored halves, whose backs are capped with hydrogen and face each other across a gap.", "check_against_measurements": {"summary": "Barriers for holes were compared with 18 photoemission values from three groups, mostly of simple oxides on GaN. A change of insulator within one group's values was 0.63 eV off, against 1.03 eV for predicting no change, but among the metal oxides alone it was hardly better than predicting no change. Barriers for electrons failed the same check (1.6 eV off, no better than no change), and oxynitrides, the interface's own dipole and the other properties are unchecked.", "properties": {"barrier for holes": {"bar": "missed, with an error in a change of 0.63 eV, where 0.5 was allowed and predicting no change gives 1.03", "least_change_taken_as_resolved": "0.65 eV"}}, "failed": {"barrier for electrons": "an error in a change of 1.63 eV, against a bar of 0.50 and 1.60 for predicting no change"}}, "known_limit": "Against 12 measured cases on GaN and SiC, ten of this method's conduction edges were within about 0.8 eV, as often high as low. MgO's was about 3 eV too low, and that of an oxide of Al and Ti 1.5 eV too high. So a change in the barrier for electrons between insulators was no better than predicting none.", "caveats": ["By our own rule, a cell is partly crystallised if its cations' strongest Bragg peak is over half a perfect crystal's. Glassy ones have 0.15 to 0.4 of it, and some lie between.", "The hybrid's gaps of these glasses can miss those of real films by about 2 eV either way. Silica's is 9.9 eV against a measured 8.9 (Afanas'ev and Stesmans, 2000), and MgO's barriers on GaN are 2.3 eV for holes and 0.1 for electrons, against a measured 1.2 and 2.8 (Supardan and colleagues, 2019)."], "against_photoemission": "This very pair wasn't compared. In the check's Al₂O₃ on 4H-SiC, the insulator's conduction edge over the channel's valence edge is 0.82 eV below one group's measured value, and the barrier for holes is 0.71 eV above one group's measured value. This design may miss by another amount.", "quench_ps": 13.8, "partly_crystallised": false, "strongest_bragg_peak_of_the_cations": 0.202, "barriers_ev": {"electrons": 0.467, "holes": 3.475}, "r2scan_gap_at_one_k_point_ev": 2.961, "largest_force_left_ev_angstrom": 0.021, "structure_from_learned_potential": {"lattice_angstrom": [[9.228, 5.328, 0.0], [-9.228, 5.328, 0.0], [0.0, 0.0, 45.648]], "sites_fractional": [["Si", 0.9948, 0.5001, 0.6], ["Si", 0.1663, 0.8349, 0.5997], ["Si", 0.9972, 0.9966, 0.6013], ["Si", 0.1597, 0.3344, 0.6004], ["Si", 0.3312, 0.6669, 0.5994], ["Si", 0.3343, 0.1673, 0.6012], ["Si", 0.4898, 0.4951, 0.6037], ["Si", 0.6648, 0.833, 0.6], ["Si", 0.4964, 0.9987, 0.5994], ["Si", 0.6673, 0.3441, 0.6005], ["Si", 0.8349, 0.6697, 0.5998], ["Si", 0.8317, 0.1702, 0.6017], ["C", 0.1648, 0.6661, 0.5868], ["C", 0.3329, 0.0016, 0.5862], ["C", 0.1645, 0.167, 0.5884], ["C", 0.3294, 0.4992, 0.587], ["C", 0.4982, 0.8329, 0.5859], ["C", 0.4974, 0.3356, 0.5872], ["C", 0.6619, 0.6633, 0.5884], ["C", 0.8321, 0.0022, 0.5877], ["C", 0.6648, 0.1704, 0.5881], ["C", 0.8329, 0.5039, 0.5855], ["C", 0.9993, 0.835, 0.5856], ["C", 0.9951, 0.3332, 0.5862], ["Si", 0.1662, 0.6663, 0.5452], ["Si", 0.3333, 0.0006, 0.5451], ["Si", 0.1663, 0.1665, 0.5459], ["Si", 0.333, 0.4997, 0.5454], ["Si", 0.4996, 0.833, 0.5448], ["Si", 0.4995, 0.3342, 0.5457], ["Si", 0.6652, 0.6652, 0.546], ["Si", 0.8334, 0.0007, 0.5457], ["Si", 0.6666, 0.1677, 0.5458], ["Si", 0.8333, 0.5007, 0.5448], ["Si", 0.9998, 0.8337, 0.5449], ["Si", 0.9989, 0.3331, 0.5451], ["C", 0.1667, 0.5, 0.5315], ["C", 0.3333, 0.8333, 0.5315], ["C", 0.1667, 1.0, 0.5315], ["C", 0.3333, 0.3333, 0.5315], ["C", 0.5, 0.6667, 0.5315], ["C", 0.5, 0.1667, 0.5315], ["C", 0.6667, 0.5, 0.5315], ["C", 0.8333, 0.8333, 0.5315], ["C", 0.6667, 1.0, 0.5315], ["C", 0.8333, 0.3333, 0.5315], ["C", 0.0, 0.6667, 0.5315], ["C", 0.0, 0.1667, 0.5315], ["Si", 0.1667, 0.5, 0.49], ["Si", 0.3333, 0.8333, 0.49], ["Si", 0.1667, 1.0, 0.49], ["Si", 0.3333, 0.3333, 0.49], ["Si", 0.5, 0.6667, 0.49], ["Si", 0.5, 0.1667, 0.49], ["Si", 0.6667, 0.5, 0.49], ["Si", 0.8333, 0.8333, 0.49], ["Si", 0.6667, 1.0, 0.49], ["Si", 0.8333, 0.3333, 0.49], ["Si", 0.0, 0.6667, 0.49], ["Si", 0.0, 0.1667, 0.49], ["C", 0.1667, 0.6667, 0.4762], ["C", 0.3333, 0.0, 0.4762], ["C", 0.1667, 0.1667, 0.4762], ["C", 0.3333, 0.5, 0.4762], ["C", 0.5, 0.8333, 0.4762], ["C", 0.5, 0.3333, 0.4762], ["C", 0.6667, 0.6667, 0.4762], ["C", 0.8333, 0.0, 0.4762], ["C", 0.6667, 0.1667, 0.4762], ["C", 0.8333, 0.5, 0.4762], ["C", 0.0, 0.8333, 0.4762], ["C", 0.0, 0.3333, 0.4762], ["Si", 0.1667, 0.6667, 0.4349], ["Si", 0.3333, 0.0, 0.4349], ["Si", 0.1667, 0.1667, 0.4349], ["Si", 0.3333, 0.5, 0.4349], ["Si", 0.5, 0.8333, 0.4349], ["Si", 0.5, 0.3333, 0.4349], ["Si", 0.6667, 0.6667, 0.4349], ["Si", 0.8333, 0.0, 0.4349], ["Si", 0.6667, 0.1667, 0.4349], ["Si", 0.8333, 0.5, 0.4349], ["Si", 0.0, 0.8333, 0.4349], ["Si", 0.0, 0.3333, 0.4349], ["C", 1.0, 0.5, 0.4212], ["C", 0.1667, 0.8333, 0.4212], ["C", 0.0, 0.0, 0.4212], ["C", 0.1667, 0.3333, 0.4212], ["C", 0.3333, 0.6667, 0.4212], ["C", 0.3333, 0.1667, 0.4212], ["C", 0.5, 0.5, 0.4212], ["C", 0.6667, 0.8333, 0.4212], ["C", 0.5, 1.0, 0.4212], ["C", 0.6667, 0.3333, 0.4212], ["C", 0.8333, 0.6667, 0.4212], ["C", 0.8333, 0.1667, 0.4212], ["Si", 1.0, 0.5, 0.3797], ["Si", 0.1667, 0.8333, 0.3797], ["Si", 0.0, 0.0, 0.3797], ["Si", 0.1667, 0.3333, 0.3797], ["Si", 0.3333, 0.6667, 0.3797], ["Si", 0.3333, 0.1667, 0.3797], ["Si", 0.5, 0.5, 0.3797], ["Si", 0.6667, 0.8333, 0.3797], ["Si", 0.5, 1.0, 0.3797], ["Si", 0.6667, 0.3333, 0.3797], ["Si", 0.8333, 0.6667, 0.3797], ["Si", 0.8333, 0.1667, 0.3797], ["C", 0.1667, 0.6667, 0.3659], ["C", 0.3333, 0.0, 0.3659], ["C", 0.1667, 0.1667, 0.3659], ["C", 0.3333, 0.5, 0.3659], ["C", 0.5, 0.8333, 0.3659], ["C", 0.5, 0.3333, 0.3659], ["C", 0.6667, 0.6667, 0.3659], ["C", 0.8333, 0.0, 0.3659], ["C", 0.6667, 0.1667, 0.3659], ["C", 0.8333, 0.5, 0.3659], ["C", 0.0, 0.8333, 0.3659], ["C", 0.0, 0.3333, 0.3659], ["H", 0.1667, 0.6667, 0.3425], ["H", 0.3333, 0.0, 0.3425], ["H", 0.1667, 0.1667, 0.3425], ["H", 0.3333, 0.5, 0.3425], ["H", 0.5, 0.8333, 0.3425], ["H", 0.5, 0.3333, 0.3425], ["H", 0.6667, 0.6667, 0.3425], ["H", 0.8333, 0.0, 0.3425], ["H", 0.6667, 0.1667, 0.3425], ["H", 0.8333, 0.5, 0.3425], ["H", 0.0, 0.8333, 0.3425], ["H", 0.0, 0.3333, 0.3425], ["Si", 0.0148, 0.5137, 0.9976], ["Si", 0.177, 0.8442, 0.0005], ["Si", 0.0019, 0.0031, 0.0016], ["Si", 0.1705, 0.3384, 0.999], ["Si", 0.3417, 0.6738, 0.0028], ["Si", 0.3362, 0.1751, 0.9987], ["Si", 0.4999, 0.5019, 0.0], ["Si", 0.669, 0.8385, 0.0015], ["Si", 0.5067, 0.006, 0.0016], ["Si", 0.6702, 0.3358, 0.9979], ["Si", 0.8346, 0.6662, 0.9977], ["Si", 0.8369, 0.1719, 0.9999], ["C", 0.1751, 0.6765, 0.0143], ["C", 0.3396, 0.0102, 0.014], ["C", 0.169, 0.1708, 0.0137], ["C", 0.3361, 0.5027, 0.0146], ["C", 0.506, 0.8392, 0.0155], ["C", 0.5042, 0.3383, 0.0129], ["C", 0.669, 0.6689, 0.0125], ["C", 0.8353, 0.0035, 0.0147], ["C", 0.6718, 0.173, 0.0139], ["C", 0.8392, 0.5033, 0.0115], ["C", 0.0022, 0.8335, 0.0127], ["C", 0.0049, 0.3407, 0.0122], ["Si", 0.1675, 0.6681, 0.0553], ["Si", 0.3342, 0.0021, 0.0552], ["Si", 0.1673, 0.1677, 0.055], ["Si", 0.3335, 0.4997, 0.0555], ["Si", 0.5011, 0.8345, 0.0561], ["Si", 0.5007, 0.334, 0.0547], ["Si", 0.6671, 0.6666, 0.0548], ["Si", 0.8334, 0.0007, 0.0556], ["Si", 0.6678, 0.1684, 0.0551], ["Si", 0.8345, 0.5004, 0.054], ["Si", 1.0, 0.8325, 0.0548], ["Si", 0.0009, 0.3349, 0.0543], ["C", 0.1667, 0.5, 0.0688], ["C", 0.3333, 0.8333, 0.0688], ["C", 0.1667, 1.0, 0.0688], ["C", 0.3333, 0.3333, 0.0688], ["C", 0.5, 0.6667, 0.0688], ["C", 0.5, 0.1667, 0.0688], ["C", 0.6667, 0.5, 0.0688], ["C", 0.8333, 0.8333, 0.0688], ["C", 0.6667, 1.0, 0.0688], ["C", 0.8333, 0.3333, 0.0688], ["C", 0.0, 0.6667, 0.0688], ["C", 0.0, 0.1667, 0.0688], ["Si", 0.1667, 0.5, 0.1103], ["Si", 0.3333, 0.8333, 0.1103], ["Si", 0.1667, 1.0, 0.1103], ["Si", 0.3333, 0.3333, 0.1103], ["Si", 0.5, 0.6667, 0.1103], ["Si", 0.5, 0.1667, 0.1103], ["Si", 0.6667, 0.5, 0.1103], ["Si", 0.8333, 0.8333, 0.1103], ["Si", 0.6667, 1.0, 0.1103], ["Si", 0.8333, 0.3333, 0.1103], ["Si", 0.0, 0.6667, 0.1103], ["Si", 0.0, 0.1667, 0.1103], ["C", 0.1667, 0.6667, 0.1241], ["C", 0.3333, 0.0, 0.1241], ["C", 0.1667, 0.1667, 0.1241], ["C", 0.3333, 0.5, 0.1241], ["C", 0.5, 0.8333, 0.1241], ["C", 0.5, 0.3333, 0.1241], ["C", 0.6667, 0.6667, 0.1241], ["C", 0.8333, 0.0, 0.1241], ["C", 0.6667, 0.1667, 0.1241], ["C", 0.8333, 0.5, 0.1241], ["C", 0.0, 0.8333, 0.1241], ["C", 0.0, 0.3333, 0.1241], ["Si", 0.1667, 0.6667, 0.1655], ["Si", 0.3333, 0.0, 0.1655], ["Si", 0.1667, 0.1667, 0.1655], ["Si", 0.3333, 0.5, 0.1655], ["Si", 0.5, 0.8333, 0.1655], ["Si", 0.5, 0.3333, 0.1655], ["Si", 0.6667, 0.6667, 0.1655], ["Si", 0.8333, 0.0, 0.1655], ["Si", 0.6667, 0.1667, 0.1655], ["Si", 0.8333, 0.5, 0.1655], ["Si", 0.0, 0.8333, 0.1655], ["Si", 0.0, 0.3333, 0.1655], ["C", 1.0, 0.5, 0.1791], ["C", 0.1667, 0.8333, 0.1791], ["C", 0.0, 0.0, 0.1791], ["C", 0.1667, 0.3333, 0.1791], ["C", 0.3333, 0.6667, 0.1791], ["C", 0.3333, 0.1667, 0.1791], ["C", 0.5, 0.5, 0.1791], ["C", 0.6667, 0.8333, 0.1791], ["C", 0.5, 1.0, 0.1791], ["C", 0.6667, 0.3333, 0.1791], ["C", 0.8333, 0.6667, 0.1791], ["C", 0.8333, 0.1667, 0.1791], ["Si", 1.0, 0.5, 0.2206], ["Si", 0.1667, 0.8333, 0.2206], ["Si", 0.0, 0.0, 0.2206], ["Si", 0.1667, 0.3333, 0.2206], ["Si", 0.3333, 0.6667, 0.2206], ["Si", 0.3333, 0.1667, 0.2206], ["Si", 0.5, 0.5, 0.2206], ["Si", 0.6667, 0.8333, 0.2206], ["Si", 0.5, 1.0, 0.2206], ["Si", 0.6667, 0.3333, 0.2206], ["Si", 0.8333, 0.6667, 0.2206], ["Si", 0.8333, 0.1667, 0.2206], ["C", 0.1667, 0.6667, 0.2345], ["C", 0.3333, 0.0, 0.2345], ["C", 0.1667, 0.1667, 0.2345], ["C", 0.3333, 0.5, 0.2345], ["C", 0.5, 0.8333, 0.2345], ["C", 0.5, 0.3333, 0.2345], ["C", 0.6667, 0.6667, 0.2345], ["C", 0.8333, 0.0, 0.2345], ["C", 0.6667, 0.1667, 0.2345], ["C", 0.8333, 0.5, 0.2345], ["C", 0.0, 0.8333, 0.2345], ["C", 0.0, 0.3333, 0.2345], ["H", 0.1667, 0.6667, 0.2579], ["H", 0.3333, 0.0, 0.2579], ["H", 0.1667, 0.1667, 0.2579], ["H", 0.3333, 0.5, 0.2579], ["H", 0.5, 0.8333, 0.2579], ["H", 0.5, 0.3333, 0.2579], ["H", 0.6667, 0.6667, 0.2579], ["H", 0.8333, 0.0, 0.2579], ["H", 0.6667, 0.1667, 0.2579], ["H", 0.8333, 0.5, 0.2579], ["H", 0.0, 0.8333, 0.2579], ["H", 0.0, 0.3333, 0.2579], ["Al", 0.9735, 0.3441, 0.6605], ["O", 0.0922, 0.1032, 0.8517], ["Al", 0.7358, 0.5732, 0.9278], ["O", 0.6437, 0.2713, 0.7475], ["Al", 0.0567, 0.962, 0.7121], ["O", 0.2451, 0.8535, 0.8137], ["O", 0.4937, 0.4457, 0.7302], ["O", 0.8975, 0.6105, 0.9049], ["O", 0.4591, 0.8186, 0.814], ["O", 0.6615, 0.6868, 0.9186], ["O", 0.9445, 0.6788, 0.791], ["O", 0.9869, 0.9725, 0.6372], ["Al", 0.9365, 0.4502, 0.9008], ["O", 0.2903, 0.3376, 0.9047], ["O", 0.8318, 0.371, 0.6808], ["Al", 0.0098, 0.9365, 0.869], ["Al", 0.1192, 0.637, 0.6888], ["Al", 0.1883, 0.4082, 0.7816], ["O", 0.1473, 0.3515, 0.6361], ["Al", 0.3633, 0.9499, 0.9435], ["O", 0.4942, 0.981, 0.6355], ["O", 0.5766, 0.9057, 0.6865], ["O", 0.1531, 0.9732, 0.8945], ["O", 0.0135, 0.7903, 0.8483], ["O", 0.4517, 0.4781, 0.6395], ["Al", 0.5634, 0.4142, 0.8722], ["O", 0.9748, 0.4875, 0.6357], ["Al", 0.3946, 0.8008, 0.8864], ["O", 0.9879, 0.5092, 0.8617], ["O", 0.6638, 0.3334, 0.9623], ["O", 0.1397, 0.4875, 0.6787], ["O", 0.0372, 0.5754, 0.726], ["Al", 0.2546, 0.4818, 0.8935], ["Al", 0.0242, 0.8374, 0.6549], ["O", 0.1984, 0.8707, 0.9645], ["O", 0.0997, 0.9948, 0.7953], ["Al", 0.1182, 0.1491, 0.8144], ["O", 0.4069, 0.6809, 0.7474], ["O", 0.8316, 0.1525, 0.9646], ["O", 0.9909, 0.6831, 0.6784], ["Al", 0.5016, 0.8333, 0.6517], ["O", 0.6544, 0.8367, 0.6359], ["O", 0.8187, 0.8398, 0.8645], ["O", 0.3492, 0.1687, 0.6366], ["Al", 0.1423, 0.5119, 0.8459], ["O", 0.5745, 0.8446, 0.8824], ["O", 0.127, 0.1315, 0.7321], ["Al", 0.5509, 0.2278, 0.7821], ["O", 0.6072, 0.4092, 0.794], ["O", 0.4486, 0.0996, 0.9187], ["O", 0.4609, 0.23, 0.6938], ["Al", 0.2671, 0.2758, 0.8618], ["O", 0.1896, 0.3484, 0.9635], ["Al", 0.7252, 0.8433, 0.8954], ["O", 0.667, 0.8403, 0.9643], ["O", 0.3942, 0.95, 0.8659], ["Al", 0.4596, 0.4258, 0.8113], ["O", 0.3456, 0.672, 0.6366], ["Al", 0.4967, 0.2809, 0.7308], ["Al", 0.754, 0.589, 0.7812], ["Al", 0.8388, 0.0075, 0.9501], ["O", 0.0578, 0.5503, 0.9631], ["O", 0.4759, 0.4897, 0.8489], ["O", 0.2822, 0.3247, 0.6855], ["O", 0.3764, 0.4718, 0.7827], ["Al", 0.2245, 0.6205, 0.7367], ["Ca", 0.0227, 0.8539, 0.9346], ["Al", 0.5144, 0.5997, 0.7559], ["O", 0.4876, 0.5037, 0.9625], ["O", 0.1925, 0.7139, 0.7654], ["O", 0.6333, 0.725, 0.7268], ["O", 0.6784, 0.3734, 0.636], ["Al", 0.2963, 0.4968, 0.6574], ["O", 0.9707, 0.2209, 0.6943], ["Al", 0.6223, 0.2624, 0.9265], ["Ca", 0.6106, 0.1793, 0.6643], ["Al", 0.9001, 0.6156, 0.8639], ["O", 0.3355, 0.194, 0.9627], ["O", 0.16, 0.9975, 0.6812], ["O", 0.0993, 0.8846, 0.742], ["Al", 0.4956, 0.4714, 0.6886], ["O", 0.4368, 0.6021, 0.6852], ["O", 0.8392, 0.1821, 0.6385], ["Al", 0.0199, 0.6956, 0.7521], ["O", 0.8876, 0.8553, 0.6974], ["Al", 0.3423, 0.0601, 0.8862], ["O", 0.3791, 0.1671, 0.7608], ["O", 0.6425, 0.6624, 0.7879], ["Al", 0.4284, 0.9586, 0.8276], ["O", 0.7776, 0.2976, 0.9082], ["O", 0.0585, 0.24, 0.7932], ["O", 0.156, 0.4184, 0.7423], ["Al", 0.4853, 0.7512, 0.7101], ["O", 0.1642, 0.8375, 0.6348], ["O", 0.1825, 0.5391, 0.8076], ["Al", 0.2883, 0.7273, 0.797], ["O", 0.7256, 0.509, 0.8541], ["O", 0.8231, 0.6257, 0.7438], ["Al", 0.3225, 0.333, 0.9434], ["Al", 0.1901, 0.0561, 0.7607], ["O", 0.2986, 0.799, 0.9195], ["O", 0.2897, 0.6399, 0.8669], ["Al", 0.139, 0.2902, 0.7124], ["Al", 0.3, 0.1709, 0.6721], ["O", 0.3029, 0.2634, 0.821], ["Ca", 0.8681, 0.3363, 0.7261], ["O", 0.9845, 0.9957, 0.9661], ["O", 0.3773, 0.6108, 0.9189], ["O", 0.5075, 0.0009, 0.9663], ["Al", 0.2176, 0.6154, 0.9398], ["O", 0.1073, 0.4846, 0.9122], ["O", 0.6886, 0.5445, 0.6853], ["O", 0.828, 0.6602, 0.9612], ["O", 0.4098, 0.2308, 0.8696], ["O", 0.5326, 0.118, 0.8101], ["Al", 0.8229, 0.5193, 0.6598], ["Al", 0.5199, 0.6728, 0.9446], ["Ca", 0.8253, 0.9955, 0.6689], ["O", 0.3631, 0.6816, 0.9671], ["O", 0.1698, 0.3749, 0.8603], ["O", 0.8695, 0.9752, 0.9149], ["O", 0.8547, 0.6765, 0.6357], ["Al", 0.072, 0.8286, 0.812], ["Al", 0.7621, 0.6841, 0.7124], ["O", 0.2946, 0.735, 0.7047], ["Ca", 0.602, 0.7446, 0.8356], ["O", 0.5977, 0.4098, 0.9114]]}, "structure_after_r2scan": {"lattice_angstrom": [[9.228, 5.328, 0.0], [-9.228, 5.328, 0.0], [0.0, 0.0, 45.648]], "sites_fractional": [["Si", 0.9928, 0.496, 0.5998], ["Si", 0.165, 0.8311, 0.5995], ["Si", 0.9952, 0.9922, 0.6012], ["Si", 0.1582, 0.3309, 0.6001], ["Si", 0.3296, 0.6633, 0.5994], ["Si", 0.3322, 0.1635, 0.6011], ["Si", 0.4873, 0.491, 0.6034], ["Si", 0.6631, 0.8297, 0.5999], ["Si", 0.4949, 0.9952, 0.5995], ["Si", 0.6652, 0.34, 0.6003], ["Si", 0.8327, 0.6654, 0.5997], ["Si", 0.8306, 0.1661, 0.6014], ["C", 0.1633, 0.6627, 0.5868], ["C", 0.3314, 0.9983, 0.5862], ["C", 0.1629, 0.1636, 0.5884], ["C", 0.3278, 0.4964, 0.5868], ["C", 0.4966, 0.8298, 0.5859], ["C", 0.4955, 0.3319, 0.5872], ["C", 0.6605, 0.6604, 0.5885], ["C", 0.8308, 0.9985, 0.5876], ["C", 0.6634, 0.167, 0.5882], ["C", 0.8311, 0.5003, 0.5854], ["C", 0.9978, 0.8312, 0.5856], ["C", 0.9939, 0.33, 0.5861], ["Si", 0.1659, 0.6656, 0.5453], ["Si", 0.3332, 0.0, 0.5451], ["Si", 0.1659, 0.1659, 0.546], ["Si", 0.3327, 0.4993, 0.5454], ["Si", 0.4992, 0.8325, 0.5449], ["Si", 0.4992, 0.3335, 0.5457], ["Si", 0.6649, 0.6646, 0.546], ["Si", 0.8333, 0.0, 0.5457], ["Si", 0.6663, 0.167, 0.5458], ["Si", 0.833, 0.5002, 0.5448], ["Si", 0.9996, 0.8331, 0.5449], ["Si", 0.9987, 0.3325, 0.5451], ["C", 0.1667, 0.5, 0.5315], ["C", 0.3333, 0.8333, 0.5315], ["C", 0.1667, 1.0, 0.5315], ["C", 0.3333, 0.3333, 0.5315], ["C", 0.5, 0.6667, 0.5315], ["C", 0.5, 0.1667, 0.5315], ["C", 0.6667, 0.5, 0.5315], ["C", 0.8333, 0.8333, 0.5315], ["C", 0.6667, 1.0, 0.5315], ["C", 0.8333, 0.3333, 0.5315], ["C", 0.0, 0.6667, 0.5315], ["C", 0.0, 0.1667, 0.5315], ["Si", 0.1667, 0.5, 0.49], ["Si", 0.3333, 0.8333, 0.49], ["Si", 0.1667, 1.0, 0.49], ["Si", 0.3333, 0.3333, 0.49], ["Si", 0.5, 0.6667, 0.49], ["Si", 0.5, 0.1667, 0.49], ["Si", 0.6667, 0.5, 0.49], ["Si", 0.8333, 0.8333, 0.49], ["Si", 0.6667, 1.0, 0.49], ["Si", 0.8333, 0.3333, 0.49], ["Si", 0.0, 0.6667, 0.49], ["Si", 0.0, 0.1667, 0.49], ["C", 0.1667, 0.6667, 0.4762], ["C", 0.3333, 0.0, 0.4762], ["C", 0.1667, 0.1667, 0.4762], ["C", 0.3333, 0.5, 0.4762], ["C", 0.5, 0.8333, 0.4762], ["C", 0.5, 0.3333, 0.4762], ["C", 0.6667, 0.6667, 0.4762], ["C", 0.8333, 0.0, 0.4762], ["C", 0.6667, 0.1667, 0.4762], ["C", 0.8333, 0.5, 0.4762], ["C", 0.0, 0.8333, 0.4762], ["C", 0.0, 0.3333, 0.4762], ["Si", 0.1667, 0.6667, 0.4349], ["Si", 0.3333, 0.0, 0.4349], ["Si", 0.1667, 0.1667, 0.4349], ["Si", 0.3333, 0.5, 0.4349], ["Si", 0.5, 0.8333, 0.4349], ["Si", 0.5, 0.3333, 0.4349], ["Si", 0.6667, 0.6667, 0.4349], ["Si", 0.8333, 0.0, 0.4349], ["Si", 0.6667, 0.1667, 0.4349], ["Si", 0.8333, 0.5, 0.4349], ["Si", 0.0, 0.8333, 0.4349], ["Si", 0.0, 0.3333, 0.4349], ["C", 1.0, 0.5, 0.4212], ["C", 0.1667, 0.8333, 0.4212], ["C", 0.0, 0.0, 0.4212], ["C", 0.1667, 0.3333, 0.4212], ["C", 0.3333, 0.6667, 0.4212], ["C", 0.3333, 0.1667, 0.4212], ["C", 0.5, 0.5, 0.4212], ["C", 0.6667, 0.8333, 0.4212], ["C", 0.5, 1.0, 0.4212], ["C", 0.6667, 0.3333, 0.4212], ["C", 0.8333, 0.6667, 0.4212], ["C", 0.8333, 0.1667, 0.4212], ["Si", 1.0, 0.5, 0.3797], ["Si", 0.1667, 0.8333, 0.3797], ["Si", 0.0, 0.0, 0.3797], ["Si", 0.1667, 0.3333, 0.3797], ["Si", 0.3333, 0.6667, 0.3797], ["Si", 0.3333, 0.1667, 0.3797], ["Si", 0.5, 0.5, 0.3797], ["Si", 0.6667, 0.8333, 0.3797], ["Si", 0.5, 1.0, 0.3797], ["Si", 0.6667, 0.3333, 0.3797], ["Si", 0.8333, 0.6667, 0.3797], ["Si", 0.8333, 0.1667, 0.3797], ["C", 0.1667, 0.6667, 0.3659], ["C", 0.3333, 0.0, 0.3659], ["C", 0.1667, 0.1667, 0.3659], ["C", 0.3333, 0.5, 0.3659], ["C", 0.5, 0.8333, 0.3659], ["C", 0.5, 0.3333, 0.3659], ["C", 0.6667, 0.6667, 0.3659], ["C", 0.8333, 0.0, 0.3659], ["C", 0.6667, 0.1667, 0.3659], ["C", 0.8333, 0.5, 0.3659], ["C", 0.0, 0.8333, 0.3659], ["C", 0.0, 0.3333, 0.3659], ["H", 0.1667, 0.6667, 0.3425], ["H", 0.3333, 0.0, 0.3425], ["H", 0.1667, 0.1667, 0.3425], ["H", 0.3333, 0.5, 0.3425], ["H", 0.5, 0.8333, 0.3425], ["H", 0.5, 0.3333, 0.3425], ["H", 0.6667, 0.6667, 0.3425], ["H", 0.8333, 0.0, 0.3425], ["H", 0.6667, 0.1667, 0.3425], ["H", 0.8333, 0.5, 0.3425], ["H", 0.0, 0.8333, 0.3425], ["H", 0.0, 0.3333, 0.3425], ["Si", 0.0128, 0.5091, 0.9978], ["Si", 0.1756, 0.8404, 0.0004], ["Si", 0.0011, 0.0006, 0.0013], ["Si", 0.1699, 0.3356, 0.9991], ["Si", 0.3406, 0.6703, 0.0027], ["Si", 0.3353, 0.1714, 0.9989], ["Si", 0.4991, 0.4979, 0.0006], ["Si", 0.6671, 0.8343, 0.0014], ["Si", 0.5055, 0.0029, 0.0013], ["Si", 0.6697, 0.3342, 0.9979], ["Si", 0.8336, 0.663, 0.9981], ["Si", 0.8358, 0.1682, 0.9995], ["C", 0.1738, 0.673, 0.0142], ["C", 0.3386, 0.0066, 0.0138], ["C", 0.1681, 0.168, 0.0135], ["C", 0.3354, 0.5002, 0.0146], ["C", 0.5047, 0.8366, 0.0153], ["C", 0.5037, 0.3349, 0.0131], ["C", 0.6681, 0.666, 0.0127], ["C", 0.8342, 0.0003, 0.0145], ["C", 0.6709, 0.1706, 0.0134], ["C", 0.8384, 0.5005, 0.0117], ["C", 0.0017, 0.8316, 0.0125], ["C", 0.0036, 0.337, 0.0122], ["Si", 0.1675, 0.6677, 0.0553], ["Si", 0.3341, 0.0016, 0.0551], ["Si", 0.167, 0.1671, 0.0549], ["Si", 0.3333, 0.4993, 0.0555], ["Si", 0.5009, 0.834, 0.056], ["Si", 0.5006, 0.3333, 0.0548], ["Si", 0.6668, 0.6661, 0.0549], ["Si", 0.833, 0.0, 0.0555], ["Si", 0.6676, 0.168, 0.0548], ["Si", 0.8343, 0.4997, 0.0541], ["Si", 0.0, 0.8322, 0.0547], ["Si", 0.0005, 0.3341, 0.0543], ["C", 0.1667, 0.5, 0.0688], ["C", 0.3333, 0.8333, 0.0688], ["C", 0.1667, 1.0, 0.0688], ["C", 0.3333, 0.3333, 0.0688], ["C", 0.5, 0.6667, 0.0688], ["C", 0.5, 0.1667, 0.0688], ["C", 0.6667, 0.5, 0.0688], ["C", 0.8333, 0.8333, 0.0688], ["C", 0.6667, 1.0, 0.0688], ["C", 0.8333, 0.3333, 0.0688], ["C", 0.0, 0.6667, 0.0688], ["C", 0.0, 0.1667, 0.0688], ["Si", 0.1667, 0.5, 0.1103], ["Si", 0.3333, 0.8333, 0.1103], ["Si", 0.1667, 1.0, 0.1103], ["Si", 0.3333, 0.3333, 0.1103], ["Si", 0.5, 0.6667, 0.1103], ["Si", 0.5, 0.1667, 0.1103], ["Si", 0.6667, 0.5, 0.1103], ["Si", 0.8333, 0.8333, 0.1103], ["Si", 0.6667, 1.0, 0.1103], ["Si", 0.8333, 0.3333, 0.1103], ["Si", 0.0, 0.6667, 0.1103], ["Si", 0.0, 0.1667, 0.1103], ["C", 0.1667, 0.6667, 0.1241], ["C", 0.3333, 0.0, 0.1241], ["C", 0.1667, 0.1667, 0.1241], ["C", 0.3333, 0.5, 0.1241], ["C", 0.5, 0.8333, 0.1241], ["C", 0.5, 0.3333, 0.1241], ["C", 0.6667, 0.6667, 0.1241], ["C", 0.8333, 0.0, 0.1241], ["C", 0.6667, 0.1667, 0.1241], ["C", 0.8333, 0.5, 0.1241], ["C", 0.0, 0.8333, 0.1241], ["C", 0.0, 0.3333, 0.1241], ["Si", 0.1667, 0.6667, 0.1655], ["Si", 0.3333, 0.0, 0.1655], ["Si", 0.1667, 0.1667, 0.1655], ["Si", 0.3333, 0.5, 0.1655], ["Si", 0.5, 0.8333, 0.1655], ["Si", 0.5, 0.3333, 0.1655], ["Si", 0.6667, 0.6667, 0.1655], ["Si", 0.8333, 0.0, 0.1655], ["Si", 0.6667, 0.1667, 0.1655], ["Si", 0.8333, 0.5, 0.1655], ["Si", 0.0, 0.8333, 0.1655], ["Si", 0.0, 0.3333, 0.1655], ["C", 1.0, 0.5, 0.1791], ["C", 0.1667, 0.8333, 0.1791], ["C", 0.0, 0.0, 0.1791], ["C", 0.1667, 0.3333, 0.1791], ["C", 0.3333, 0.6667, 0.1791], ["C", 0.3333, 0.1667, 0.1791], ["C", 0.5, 0.5, 0.1791], ["C", 0.6667, 0.8333, 0.1791], ["C", 0.5, 1.0, 0.1791], ["C", 0.6667, 0.3333, 0.1791], ["C", 0.8333, 0.6667, 0.1791], ["C", 0.8333, 0.1667, 0.1791], ["Si", 1.0, 0.5, 0.2206], ["Si", 0.1667, 0.8333, 0.2206], ["Si", 0.0, 0.0, 0.2206], ["Si", 0.1667, 0.3333, 0.2206], ["Si", 0.3333, 0.6667, 0.2206], ["Si", 0.3333, 0.1667, 0.2206], ["Si", 0.5, 0.5, 0.2206], ["Si", 0.6667, 0.8333, 0.2206], ["Si", 0.5, 1.0, 0.2206], ["Si", 0.6667, 0.3333, 0.2206], ["Si", 0.8333, 0.6667, 0.2206], ["Si", 0.8333, 0.1667, 0.2206], ["C", 0.1667, 0.6667, 0.2345], ["C", 0.3333, 0.0, 0.2345], ["C", 0.1667, 0.1667, 0.2345], ["C", 0.3333, 0.5, 0.2345], ["C", 0.5, 0.8333, 0.2345], ["C", 0.5, 0.3333, 0.2345], ["C", 0.6667, 0.6667, 0.2345], ["C", 0.8333, 0.0, 0.2345], ["C", 0.6667, 0.1667, 0.2345], ["C", 0.8333, 0.5, 0.2345], ["C", 0.0, 0.8333, 0.2345], ["C", 0.0, 0.3333, 0.2345], ["H", 0.1667, 0.6667, 0.2579], ["H", 0.3333, 0.0, 0.2579], ["H", 0.1667, 0.1667, 0.2579], ["H", 0.3333, 0.5, 0.2579], ["H", 0.5, 0.8333, 0.2579], ["H", 0.5, 0.3333, 0.2579], ["H", 0.6667, 0.6667, 0.2579], ["H", 0.8333, 0.0, 0.2579], ["H", 0.6667, 0.1667, 0.2579], ["H", 0.8333, 0.5, 0.2579], ["H", 0.0, 0.8333, 0.2579], ["H", 0.0, 0.3333, 0.2579], ["Al", 0.9717, 0.3357, 0.6598], ["O", 0.0827, 0.0756, 0.8515], ["Al", 0.7248, 0.5487, 0.93], ["O", 0.6328, 0.2472, 0.7467], ["Al", 0.047, 0.94, 0.7119], ["O", 0.2348, 0.8199, 0.8146], ["O", 0.4854, 0.4266, 0.7306], ["O", 0.8841, 0.5832, 0.9057], ["O", 0.4498, 0.7878, 0.8141], ["O", 0.655, 0.6668, 0.9194], ["O", 0.9326, 0.651, 0.7909], ["O", 0.9829, 0.9636, 0.637], ["Al", 0.9253, 0.4255, 0.9023], ["O", 0.2809, 0.3139, 0.9048], ["O", 0.8284, 0.361, 0.6803], ["Al", 0.002, 0.908, 0.8686], ["Al", 0.1132, 0.6245, 0.6893], ["Al", 0.1774, 0.3788, 0.7817], ["O", 0.1445, 0.3461, 0.6359], ["Al", 0.3581, 0.9289, 0.9434], ["O", 0.4933, 0.9766, 0.6356], ["O", 0.5674, 0.8865, 0.6872], ["O", 0.1446, 0.9457, 0.8939], ["O", 0.0016, 0.7604, 0.8481], ["O", 0.4456, 0.4704, 0.639], ["Al", 0.5532, 0.3888, 0.8724], ["O", 0.9697, 0.4795, 0.6354], ["Al", 0.385, 0.7767, 0.8861], ["O", 0.9755, 0.4813, 0.8627], ["O", 0.6649, 0.3369, 0.9618], ["O", 0.1354, 0.4786, 0.6781], ["O", 0.0268, 0.5549, 0.7255], ["Al", 0.2435, 0.4562, 0.894], ["Al", 0.0207, 0.8265, 0.6542], ["O", 0.1954, 0.8621, 0.9642], ["O", 0.0951, 0.9655, 0.7954], ["Al", 0.1114, 0.1193, 0.8144], ["O", 0.3938, 0.657, 0.7486], ["O", 0.83, 0.1469, 0.9643], ["O", 0.9881, 0.6739, 0.6784], ["Al", 0.4986, 0.828, 0.6517], ["O", 0.6514, 0.8327, 0.6357], ["O", 0.8109, 0.8121, 0.8657], ["O", 0.3453, 0.161, 0.6365], ["Al", 0.1297, 0.4846, 0.8465], ["O", 0.564, 0.8169, 0.8823], ["O", 0.1175, 0.109, 0.732], ["Al", 0.5395, 0.1999, 0.7814], ["O", 0.5966, 0.3812, 0.7936], ["O", 0.4397, 0.0787, 0.9185], ["O", 0.454, 0.2209, 0.6933], ["Al", 0.2577, 0.2514, 0.8619], ["O", 0.1906, 0.3473, 0.9634], ["Al", 0.7176, 0.8217, 0.8959], ["O", 0.6631, 0.8322, 0.964], ["O", 0.3866, 0.9258, 0.8657], ["Al", 0.4507, 0.3998, 0.8111], ["O", 0.3444, 0.6663, 0.6367], ["Al", 0.4874, 0.2618, 0.7308], ["Al", 0.7423, 0.5623, 0.7812], ["Al", 0.8338, 0.9997, 0.95], ["O", 0.0537, 0.5406, 0.9631], ["O", 0.4646, 0.4621, 0.849], ["O", 0.272, 0.3067, 0.6857], ["O", 0.3655, 0.4448, 0.7827], ["Al", 0.2123, 0.5964, 0.7372], ["Ca", 0.0142, 0.842, 0.9355], ["Al", 0.5031, 0.5771, 0.7566], ["O", 0.4876, 0.4952, 0.9631], ["O", 0.1762, 0.6834, 0.7663], ["O", 0.622, 0.7064, 0.728], ["O", 0.6754, 0.3675, 0.6358], ["Al", 0.2933, 0.4895, 0.6573], ["O", 0.965, 0.208, 0.6939], ["Al", 0.611, 0.2423, 0.9276], ["Ca", 0.607, 0.1752, 0.6639], ["Al", 0.8875, 0.5874, 0.8648], ["O", 0.3344, 0.1885, 0.963], ["O", 0.1513, 0.9825, 0.6809], ["O", 0.0906, 0.8613, 0.7414], ["Al", 0.4859, 0.4508, 0.6891], ["O", 0.4273, 0.5817, 0.6863], ["O", 0.8383, 0.1746, 0.6381], ["Al", 0.0081, 0.6722, 0.7521], ["O", 0.8759, 0.8392, 0.6981], ["Al", 0.3342, 0.0356, 0.8861], ["O", 0.3688, 0.1441, 0.7601], ["O", 0.6295, 0.6334, 0.7885], ["Al", 0.419, 0.9286, 0.8273], ["O", 0.7649, 0.2726, 0.9092], ["O", 0.0528, 0.2058, 0.7916], ["O", 0.1459, 0.3954, 0.7425], ["Al", 0.4752, 0.7318, 0.7108], ["O", 0.1627, 0.8311, 0.6345], ["O", 0.1693, 0.5074, 0.8081], ["Al", 0.2787, 0.6957, 0.797], ["O", 0.7142, 0.4806, 0.8538], ["O", 0.8119, 0.6047, 0.7437], ["Al", 0.3207, 0.3254, 0.9436], ["Al", 0.1798, 0.0319, 0.7604], ["O", 0.2947, 0.7778, 0.9195], ["O", 0.2782, 0.6135, 0.8674], ["Al", 0.13, 0.2685, 0.7128], ["Al", 0.2907, 0.1561, 0.6717], ["O", 0.2944, 0.2372, 0.821], ["Ca", 0.8581, 0.3156, 0.7252], ["O", 0.9821, 0.9915, 0.9657], ["O", 0.3667, 0.5823, 0.92], ["O", 0.5058, 0.997, 0.9659], ["Al", 0.2112, 0.5922, 0.9403], ["O", 0.0974, 0.4607, 0.9129], ["O", 0.6804, 0.5306, 0.6853], ["O", 0.8255, 0.6526, 0.9617], ["O", 0.3996, 0.2055, 0.8695], ["O", 0.5196, 0.0855, 0.8086], ["Al", 0.8201, 0.5105, 0.6595], ["Al", 0.5154, 0.6601, 0.9449], ["Ca", 0.8211, 0.984, 0.6689], ["O", 0.3616, 0.6752, 0.9668], ["O", 0.1589, 0.3485, 0.8608], ["O", 0.8577, 0.9599, 0.9149], ["O", 0.8528, 0.6693, 0.6357], ["Al", 0.0632, 0.7975, 0.812], ["Al", 0.7509, 0.6676, 0.7129], ["O", 0.2869, 0.7186, 0.7062], ["Ca", 0.593, 0.715, 0.8363], ["O", 0.5866, 0.3887, 0.9115]]}, "definitions": "The barrier for holes is the channel's valence edge less the insulator's, and that for electrons is the insulator's conduction edge less the channel's. By our own rule, the glass's valence edge passes over one filled level for every 20 anions, which in oxides usually puts it 0.2 to 0.7 eV under the highest, and with nitrogen can put it further. Its conduction edge passes over up to as many empty levels that are spread over fewer than ten atoms.", "run_times": ["r²SCAN and HSE06 on the channel's crystal (8 atoms): 8 s on 16 vCPUs (Intel Xeon).", "melt, quench and vibrations of the glass with PET-MAD, 6 runs (125 atoms): 3,064 to 3,245 s each on 4 vCPUs (AMD EPYC).", "r²SCAN relaxation of the glass in the DFT code, 6 runs (125 atoms): 121 to 544 s each on 16 vCPUs (AMD EPYC).", "levels of the glass in the DFT code, once with HSE06 and twice with dielectric-dependent PBE0, 6 runs (125 atoms): 179 to 250 s each on 16 vCPUs (AMD EPYC).", "melt and quench of the insulator on the channel with PET-MAD, 10 runs (295 atoms): 1,305 to 1,521 s each on 16 vCPUs (AMD EPYC).", "r²SCAN relaxation of the stack in the DFT code, 10 runs (391 atoms): 175 to 639 s each on 16 vCPUs (AMD EPYC, Intel Xeon)."]}